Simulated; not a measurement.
{"formula": "BeSiAs2", "space_group": "I-42d", "property": "point defect", "of": {"defect": "interstitial As"}, "method": {"name": "r²SCAN supercell at one k-point, searched from several starting structures in PBEsol, corrected for its size, and set against HSE06's band edges", "program": "VASP 6.6.1, with our DFT code for the band edges and the permittivity, and pydefect 0.10.1 for the correction", "known_error": "This sort of defect wasn't checked systematically, but donors' levels deeper than 0.1 eV were 0.4 eV from measured ones on average, and anion vacancies' 0.6 eV; formation energies were 0.5 eV off for Schottky and Frenkel pairs, nearly all in halides, and a like calculation of neutral oxygen vacancies was 0.8 eV off."}, "notes": ["Charges from +1 to −3 were calculated, in a supercell of 48 atoms whose images lie 10.0 Å apart. There, at one mean-value k-point, away from Γ, VASP relaxed 16 defect structures with PBEsol, and then, with r²SCAN, the best at each charge that the defect held. A relaxation stops, often at its first step in the second functional, once it is predicted to gain under 4 meV more in the first or 8 meV in the second, and that gain is counted. One that runs out of steps may have up to 50 meV left. The size correction (after Kumagai and Oba) uses a static permittivity of 10.5 to 10.8 by axis.", "Each charge's spin was chosen in PBEsol, at a k-point that splits degenerate levels, so a higher one may be the true one. Only its likeliest places were calculated, so a lower one may have been missed. Only the nearest neighbours are listed, so longer bonds may be left out.", "The remaining notes are on the crystal's structure and ground state.", "The gap in r²SCAN is typically 20 to 30% too narrow, by our tests."], "caution": "Some of these results are doubtful; see the notes after them.", "structure": {"cell": {"a": 5.334, "c": 10.646}, "sites": [["Be", "4a", 0, 0, 0], ["Si", "4b", 0, 0, 0.5], ["As", "8d", 0.2331, 0.25, 0.125]], "relaxed_in": "r²SCAN", "starting_structure": "a calculated one from the Materials Project"}, "values": {"host_band_gap_eV": 1.66, "stable_charges": [1, -1], "further_charges_may_be_stable": true, "transition_levels": [{"charges": "+1/-1", "above_valence_band_eV": 0.92, "below_conduction_band_eV": 0.73}], "formation_energy_with_fermi_level_at_valence_band_top_eV": {"+1": 3.44, "0": 4.4, "-1": 5.29, "-2": 7.6}, "formation_energy_with_fermi_level_in_mid_gap_eV": 4.27, "growth_for_these_energies": {"favours_the_defect": "most", "chemical_potentials_from_elements_at_0_K_eV": {"As": 0.0}, "in_equilibrium_with": ["elemental As"]}, "opposite_growth": {"chemical_potentials_from_elements_at_0_K_eV": {"As": -0.59}, "in_equilibrium_with": ["elemental Be", "elemental Si"], "adds_to_formation_energy_eV": 0.59}, "capture_of_a_carrier": {"charge_before": -1, "captures": "hole", "zero_phonon_line_eV": 0.89, "relaxation_energy_eV": 0.16, "mean_phonon_energy_meV": 40, "huang_rhys_factor": 4.1, "classical_barrier_to_nonradiative_capture_eV": 0.79, "emission_peak_if_radiative_eV": 0.72, "emission_width_at_300_K_eV": 0.24}}, "ground_state": {"method": "r²SCAN", "program": "our DFT code", "energy_above_hull_meV_per_atom": 0, "magnetic_order": "none"}, "notes_on_the_results": {"notes": ["Aligned by the mean electrostatic potential, HSE06's valence-band top lies 0.24 eV below r²SCAN's, and its conduction-band bottom 0.10 eV above r²SCAN's, whose gap is 1.32 eV with the supercell's settings. Unless it is said below, a deep level stays put while those edges move, so its depth changes by that edge's shift.", "The level (+1/−1) takes more than one electron at once, but there the charge 0 lies 0.04 eV higher, so near that a negative U isn't shown.", "At a charge of −1, it has 2 Si at 2.19 to 2.49 Å and 1 As at 2.36 Å, and one As atom has moved 0.9 Å away from it. At a charge of +1, it has 1 Be at 2.06 Å and 2 As at 2.36 to 2.46 Å, and one Be atom has moved 0.8 Å away from it.", "At a charge of −1 the defect can capture a hole from the valence-band top, which frees 0.89 eV. The atoms then move, by 1.8 amu^½ Å in mass-weighted distance, and give 0.16 eV to phonons, so the emission peaks at 0.72 eV. By the forces that set off that motion, the phonons' mean energy is 40 meV, and so the Huang–Rhys factor is 4.1. That makes the band 0.19 eV wide at half its height in the cold, and 0.24 eV at 300 K. The two states' parabolas cross 0.79 eV up, which is the classical barrier to capture without light. Any error in HSE06's gap passes into these energies. This capture is at the level (0/−1), 0.89 eV above the valence-band top and 0.77 eV below the conduction-band bottom. That isn't among the levels above, since the state at a charge of 0 misses being stable by 0.04 eV where it comes nearest. In that state, with one unpaired electron and 42% of the atoms' spin on one As, it has 2 Si at 2.23 to 2.65 Å, 1 As at 2.31 Å and 1 Be at 2.64 Å, and one As atom has moved 0.9 Å away from it. Stiff modes rule the phonons' mean energy, so the Huang–Rhys factor is a lower bound. In our tests in GaN, this method's emission peaks were 0.15 to 0.9 eV too low.", "With the Fermi level at the valence-band top, the formation energy is 10.69 eV at a charge of −3. By these runs that charge is never stable, and in a larger cell the defect may not keep it."]}, "run_times": {"this_property": ["Our DFT code, r²SCAN single point (8 atoms, 75 k-points): 7 s on 4 vCPUs (AMD EPYC).", "Our DFT code, HSE06 single point with band energies (8 atoms, 5×5×5 k-mesh, bands at 2 k-points): 38 s on 16 vCPUs (AMD EPYC).", "Our DFT code, r²SCAN single point with band energies (8 atoms, 147 k-points, bands at 4 k-points): 8 s on 4 vCPUs (AMD EPYC).", "Our DFT code, r²SCAN DFPT Γ-point phonons, permittivity and Born charges with their ground state (8 atoms, 147 k-points, further k-points of its own for the field's response): 25 s on 16 vCPUs (AMD EPYC).", "pydefect, finite-size charge corrections, 23 runs: 2 to 4 s each on 4 vCPUs, summing to 52 s.", "Its runs, timed or not, include those on the perfect crystal, and any on an element, but not those behind its hull of competing phases."]}}